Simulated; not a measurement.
{"formula": "Cs3KCr2O8", "space_group": "P-3m1", "property": "effective masses", "method": {"name": "r²SCAN without spin–orbit coupling or phonons, as the bare bands' conductivity masses, averaged over each edge's carriers at 300 K", "program": "The DFT code and BoltzTraP2 26.3.1"}, "notes": ["A carrier's mass is the harmonic mean over directions.", "The distance to the next band is the least at one k-point, among the states within 0.1 eV of the edge.", "The remaining notes are on the crystal's structure and ground state.", "In a chromate or an alkali metal's vanadate, the gap in r²SCAN can be too wide, as four were by 15 to 23% in our tests."], "caution": "Some of these results are doubtful; see the notes after them.", "values": {"electron_mass_mₑ": 5.8, "electron_masses_by_direction_mₑ": {"in the ab plane": 7.1, "along c": 4.3}, "electron_density_of_states_mass_mₑ": 8.6, "effective_density_of_conduction_states_at_300_K_per_cm3": 6.4e+20, "conduction_bottom_at": "M", "distance_to_the_next_conduction_band_eV": 0.03, "hole_mass_mₑ": 7.9, "hole_masses_by_direction_mₑ": {"in the ab plane": 12, "along c": 4.5}, "hole_density_of_states_mass_mₑ": 10, "effective_density_of_valence_states_at_300_K_per_cm3": 7.9e+20, "valence_top_at": "K", "distance_to_the_next_valence_band_eV": 0.0}, "structure": {"cell": {"a": 6.309, "c": 8.255}, "sites": [["Cs", "1a", 0, 0, 0], ["Cs", "2d", "1/3", "2/3", 0.3281], ["K", "1b", 0, 0, 0.5], ["Cr", "2d", "1/3", "2/3", 0.7741], ["O", "2d", "1/3", "2/3", 0.9705], ["O", "6i", 0.1915, 0.8085, 0.7051]], "relaxed_in": "r²SCAN", "starting_structure": "a calculated one from the Alexandria database"}, "ground_state": {"method": "r²SCAN", "program": "dft", "energy_above_hull_meV_per_atom": 5, "magnetic_order": "none"}, "notes_on_the_results": {"on_the_method": {"known_error": "We have no test on bands as narrow as its electrons' and holes', whose masses depend strongly on the functional, and whose real carriers often hop as small polarons."}}, "run_times": {"this_property": ["r²SCAN single point with band energies, 2 runs (14 atoms, 36 k-points): 10 s (bands at 31 k-points) and 14 s (bands at 40 k-points) on 4 vCPUs (AMD EPYC).", "r²SCAN single point with band energies, 3 runs (14 atoms, 36 k-points): from 12 s (bands at 158 k-points) to 19 s (bands at 320 k-points) on 16 vCPUs (AMD EPYC), summing to 49 s.", "BoltzTraP2, band interpolation and Boltzmann transport (14 atoms, 10 bands, 197 irreducible k-points): 6 s on 4 vCPUs (AMD EPYC).", "Together these used 15 vCPU-minutes."]}}